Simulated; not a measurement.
{"formula": "CoNi3", "space_group": "Pmm2", "property": "optical response and colour of a metal", "method": {"name": "r²SCAN", "program": "dft", "known_error": "In our tests on 21 metals, its reflectance near 633 nm missed the measured one by 4 percentage points in the median, but by 19 to 28 in copper, TiN and AuAl₂, and in an earlier test by 38 in VN."}, "notes": ["The spectrum is that of independent particles, without local fields or spin–orbit coupling. The free electrons' damping isn't calculated, but taken as 0.1 eV. The transitions between bands are smeared by 0.1 eV, and their lifetimes, which would smooth peaks and dips, are left out.", "A reflectance is a flat surface's at normal incidence, and the colour is that of its mirror reflection in daylight. They and ε are means over polarisations. The film is free-standing and has that mean ε, and the sunlight is AM1.5G. The sphere is far smaller than the wavelength, and a value for a range is a mean over photon energy.", "These are the figures of the magnetic order that is given, and can change much with that order. The plasma energy and colour can be far off if the moments are false.", "The lowest plasmon is taken as the first energy at which ε₁ rises through zero with an ε₂ under 2, or under 5 if that zero is sharp.", "The remaining notes are on the crystal's structure and ground state.", "r²SCAN puts the magnetic metals Cr, Fe and Co too low in energy beside many of their compounds, so one that has been made can seem unstable, most of all where that element is among its competing phases.", "r²SCAN can give a metal moments that are too large, or that the real one lacks, and can choose the wrong order."], "values": {"unscreened_plasma_energy_of_free_electrons_eV": 6.69, "least_unscreened_plasma_energy_over_polarisations_eV": 6.46, "polarisation_of_plasmon_and_onset": "none, as they are those of the mean ε", "lowest_plasmon_eV": null, "interband_onset_eV": null, "reflectance_percent": {"450 nm": 68, "550 nm": 71, "633 nm": 71, "650 nm": 71}, "permittivity_at_633_nm": {"ε1": -17, "ε2": 28}, "interband_ε2": {"0.5 eV": 60, "0.75 eV": 39, "1 eV": 32, "1.25 eV": 37, "1.5 eV": 35, "2 eV": 26, "3 eV": 12, "5 eV": 3.9}, "plasmonic_quality_−ε1/ε2_at_633_nm": 0.59, "colour_CIELAB": {"L*": 87, "a*": -1, "b*": 2, "C*": 2}, "sunlight_absorbed_by_an_opaque_piece_percent": 27, "daylight_through_a_10_nm_film_percent": 16, "width_of_hyperbolic_range_eV": 0.0, "absorption_of_a_small_sphere_in_water_um2_per_um3": {"400 to 700 nm": 12, "700 to 1350 nm": 3.4}, "mean_interband_ε2_from_800_to_2500_nm": 38}, "structure": {"cell": {"a": 2.452, "b": 4.018, "c": 4.29}, "sites": [["Co", "1a", 0, 0, 0], ["Ni", "1b", 0, 0.5, 0.3256], ["Ni", "1c", 0.5, 0, 0.4986], ["Ni", "1d", 0.5, 0.5, 0.8252]], "relaxed_in": "r²SCAN", "starting_structure": "a calculated one from the Alexandria database"}, "ground_state": {"method": "r²SCAN", "program": "dft", "energy_above_hull_meV_per_atom": 36, "magnetic_order": "ferromagnetic"}, "notes_on_the_results": {"notes": ["The free electrons' plasma energy is 6.69 eV (7.1 along a, 6.5 along b and 6.5 along c). The mean ε₁ first rises through zero at 5.95 eV, but with an ε₂ of 4.3 that is too damped to count as a plasmon. With such a loss a zero counts only if its width is under a fifth of its energy, and this one's width is 1.76 eV. The mean ε has no plasmon up to 24 eV.", "Up to 8 eV, the mean ε₂ of the transitions between bands has a local peak of 7.4 at 6.4 eV. It is already over 1 at 0.3 eV, the lowest energy that is looked at, so no onset is given.", "At 633 nm, depending on the polarisation, it reflects 71% along a, 69% along b and 74% along c, a contrast of 5 points.", "Between 0.5 and 5 eV, a small sphere of it in water absorbs with its most prominent peak at 4.97 eV, where its cross-section for each volume is 126 μm² per μm³ and ε is −2.4 + 3.7i for the polarisation that absorbs most. The sphere's plasmon needs ε₁ near −3.5 and a small ε₂.", "From 5.90 eV to 6.01 eV, ε₁ is negative for one polarisation and positive for another. But to count as hyperbolic it has to be larger in size than ε₂ in both, and no such range is 0.05 eV wide. Within that stretch it comes nearest at 5.96 eV, where ε is 0.08 + 4.4i along a, 0.33 + 4.3i along b and −0.28 + 4.3i along c.", "The remaining notes are on the crystal's structure and ground state.", "Another structure of this formula, one built by analogy with a form of CoPt₃, in space group R-3m, lies 21 meV per atom below the crystal."]}, "run_times": {"this_property": ["r²SCAN single point with independent-particle optics (4 atoms, 5,016 k-points, 2,508-point k-mesh for the optics, 75 bands, k·p interpolation between the k-points, spin-polarised): 1.8 min on 16 vCPUs (Intel Xeon)."]}}